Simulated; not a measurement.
{"formula": "Na2Sr2NpO6", "space_group": "C2/m", "property": "relaxed structure and formation energy", "method": {"name": "r²SCAN+U (U = 1 eV on Np)", "program": "dft", "known_error": "On 18 oxides and halides of Np and Pu in our tests, each left out of the fit of its elements' energies, it missed measured formation enthalpies by 0.04 eV per atom on average, but, partly against estimated enthalpies, it put some halides 0.05 to 0.27 too low."}, "notes": ["A learned potential took the relaxation's first steps, and DFT finished it. No distortion of lower symmetry was looked for, except any that an order of spins or orbitals brings, so the crystal may be unstable against one.", "The values with spin–orbit coupling rest on a further run, with no atom moved and the spins started along c. All the others leave it out.", "The hull is built from a list of measured and predicted phases of these elements, in the same method. Most of those were relaxed by a learned potential and then loosely by DFT, which in a few left the potential's cell as it was.", "The energies of the metals with a U, and of O₂, F₂ and Cl₂, each have a shift that is fitted to measured formation enthalpies.", "A label such as O1 counts that element's sites, in the structure's order.", "The formation energy is relative to bcc Na, fcc Sr (ferromagnetic in r²SCAN, unlike the real metal; the moments lower that metal by about 8 meV per Sr atom), Np's fitted energy and O₂'s fitted energy.", "Our list of phases has no other structure of this formula, so none was compared.", "The moments on neptunium are the spins alone, without the orbital moment, which opposes the spin and is usually as large or larger. The real moments on neptunium, and their order, may be quite different, or they may vanish.", "Neptunium has no stable isotope, so this crystal is radioactive.", "The formation energy isn't corrected for spin–orbit coupling.", "In our tests on NpO₂ and PuO₂, the gap in r²SCAN+U was 0.9 to 1.4 eV too narrow (against the measured gaps in McCleskey et al., J. Appl. Phys. 113, 013515, 2013).", "With spin–orbit coupling a gap in r²SCAN+U is usually too narrow, so it needn't be nearer the real one than the gap without.", "r²SCAN+U can choose the wrong magnetic order, or give one to a crystal that really has none."], "caution": "Some of these results are doubtful; see the notes after them.", "structure": {"cell": {"a": 6.278, "b": 10.617, "c": 5.862, "beta": 106.34}, "sites": [["Na", "4g", 0, 0.1464, 0], ["Sr", "4h", 0, 0.3377, 0.5], ["Np", "2c", 0, 0, 0.5], ["O", "4i", 0.2144, 0, 0.292], ["O", "8j", 0.1882, 0.1463, 0.6982]], "relaxed_in": "r²SCAN+U (U = 1 eV on Np)", "before_relaxation": {"source": "a calculated one from the Alexandria database", "space_group": "C2/m", "cell": {"a": 6.311, "b": 10.719, "c": 5.959, "beta": 105.41}, "sites": [["Na", "4g", 0, 0.1434, 0], ["Sr", "4h", 0, 0.337, 0.5], ["Np", "2c", 0, 0, 0.5], ["O", "4i", 0.2184, 0, 0.2948], ["O", "8j", 0.1852, 0.1455, 0.6956]]}}, "values": {"formation_energy_eV_per_atom": -2.766, "energy_above_hull_meV_per_atom": 86, "band_gap_eV": 2.99, "gap_is_direct": false, "least_direct_gap_eV": 3.01, "density_g_per_cm3": 4.91, "volume_Å3_per_atom": 17.04, "magnetic_order": "ferromagnetic", "kind_of_order_is_decided_in_this_method": false, "net_moment_μB_per_formula_unit": 1.0, "band_gap_with_spin_orbit_eV": 2.67, "dimensions_of_bonding": 3, "is_polar": false, "nearest_neighbours_Å": {"Np–O": 2.05, "Na–O": 2.39, "Sr–O": 2.47}, "neighbours": {"Na": "6 O (2 at 2.39, 2 at 2.42 and 2 at 3.14 Å) and 1 Na at 3.11 Å [NaO₆ octahedron, uneven bonds, angles 77 to 103°]", "Sr": "6 O (2 at 2.47, 2 at 2.54 and 2 at 2.55 Å)", "Np": "6 O (2 at 2.05 and 4 at 2.09 Å) [NpO₆ octahedron, angles 84 to 96°]", "O1": "1 Np at 2.05 Å, 2 Na at 2.42 Å and 2 Sr at 2.54 Å", "O2": "1 Np at 2.09 Å, 2 Na at 2.39 and 3.14 Å and 2 Sr at 2.47 and 2.55 Å"}, "shortest_distances_of_other_pairs_Å": {"Na–Np": 3.32, "Sr–Sr": 3.45, "Na–Sr": 3.57, "Sr–Np": 3.58}, "lowest_mixture_of_other_formulas": [{"formula": "Na4NpO5", "space_group": "I4/m", "share_of_atoms": 0.455, "formation_energy_eV_per_atom": -2.414, "structure_is_from": "the Materials Project"}, {"formula": "Sr3NpO6", "space_group": "R-3", "share_of_atoms": 0.455, "formation_energy_eV_per_atom": -3.249, "structure_is_from": "Alexandria"}, {"formula": "SrO", "space_group": "Fm-3m", "share_of_atoms": 0.091, "formation_energy_eV_per_atom": -3.05, "structure_is_from": "the Materials Project"}], "energy_above_that_mixture_meV_per_atom": 86}, "notes_on_the_results": {"notes": ["The lowest orders that were compared lie within 1 meV per magnetic atom of each other, so in this method the crystal would order only below about 10 K, if at all, unless other pairs of spins couple more strongly.", "Through its 6 O, Na shares edges with 3 Na, 4 Sr and 2 Np, and corners with 4 Sr and 2 Np. Through its 6 O, Sr shares edges with 4 Na, 3 Sr and 3 Np, and corners with 4 Na. Through its 6 O, Np shares edges with 4 Na and 6 Sr, and corners with 4 Na.", "The magnetic order is undecided, since the lowest states are too close to rank with confidence.", "The gap depends on the order: in r²SCAN+U and on the same k-points, another state, with opposed spins and no net moment, has a gap that is 0.08 eV wider.", "Occupations of the f shells' natural orbitals, out of 1 for each spin, with U = 1 eV on Np: Np, majority 1.00, 0.39, 0.37, 0.35, 0.15, 0.13 × 2 and minority 0.28, 0.26, 0.24, 0.14, 0.12 × 2, 0.00. These 5f orbitals are found without spin–orbit coupling, which would mix them, so the real states are combinations of them.", "The electrons with a U may settle in several states, and this is the lowest that a search found in this cell.", "The band gap is indirect, from the zone-boundary point k = (0, 1, 0.5) to the zone-boundary point k = (0, 1, 0). Both edges of the gap belong to the majority spin. The least direct gap within one spin lies at the zone-boundary point k = (0, 1, 0). Here k is in the reciprocal axes of the conventional cell."]}, "run_times": {"relaxation_and_ground_state": ["The learned potential PET-OMat, first guess at the structure, which DFT may not use (11 atoms): 9 s on 4 vCPUs (AMD EPYC).", "r²SCAN+U single point, 8 runs: from 13 s (11 atoms, 24 k-points, spin-polarised, light settings) to 50 s (11 atoms, 60 k-points, spin-polarised) on 4 vCPUs, summing to 3.1 min.", "r²SCAN+U single point, 7 runs (spin-polarised): from 10 s (22 atoms, 32 k-points, light settings) to 45 s (22 atoms, 96 k-points) on 16 vCPUs (Intel Xeon), summing to 3.2 min.", "r²SCAN+U search for the lowest filling of the orbitals, 2 runs (11 atoms, 18 k-points, spin-polarised, light settings): 9 s to 2.1 min each on 4 vCPUs (Intel Xeon).", "r²SCAN+U relaxation (11 atoms, 60 k-points, spin-polarised, 8 steps): 51 s on 16 vCPUs (Intel Xeon).", "r²SCAN+U single point with band energies, 2 runs (11 atoms, 192 k-points, spin-polarised): 27 s (bands at 23 k-points) and 38 s (bands at 95 k-points) on 16 vCPUs (Intel Xeon).", "r²SCAN+U single point with band energies (11 atoms, 30 k-points, bands at 14 k-points, spin-polarised): 21 s on 4 vCPUs (Intel Xeon).", "r²SCAN+U+SOC single point with band energies, 2 runs (11 atoms, 30 k-points): 58 s (bands at 14 k-points) and 82 s (with a search for the band edges over many further k-points) on 16 vCPUs (Intel Xeon).", "Together these used 2.4 vCPU-hours."]}}